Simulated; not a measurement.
{"formula": "Rb4CuSi2O7", "space_group": "P-1", "property": "magnetic ground state among collinear orders", "method": {"name": "r²SCAN+U (U = 3 eV on Cu)", "program": "dft", "known_error": "It can choose the wrong order, or give one to a crystal that really has none, and on three antiferromagnets of divalent Cu in our tests, r²SCAN with a U made the strongest coupling 1.3 to 1.9 times the measured one. Its competing phases and elements may have used one too. Put on one zero, their energies agreed within 0.13 meV per atom in nine of ten, but about one magnetic run in fifty ended in another state."}, "notes": ["The moments are spins alone, and a site's is that within a sphere whose radius is about 0.4 of its atom's shortest bond.", "A label such as O2 counts that element's sites, in the structure's order.", "In our tests on ten oxides and oxychlorides of divalent Cu, the gap in r²SCAN with a U missed measured ones by 0.4 eV on average, and was from 1.0 too narrow to 0.4 too wide."], "caution": "Some of these results are doubtful; see the notes after them.", "values": {"magnetic_order": "antiferromagnetic", "kind_of_order_is_decided_in_this_method": true, "net_moment_μB_per_formula_unit": 0.0, "site_moments_μB": {"Cu": [0.63, -0.63], "O2": [0.08, -0.08], "O4": [0.08, -0.08]}, "list_of_orders": [{"order": "the ground state's order (spins opposed in none of the Cu–Cu pairs at 6.28 Å, all at 7.12 Å and none at 7.15 Å)", "energy_meV_per_magnetic_atom": -0.6}, {"order": "spins opposed in none of the Cu–Cu pairs at 6.28 Å, none at 7.12 Å and all at 7.15 Å", "energy_meV_per_magnetic_atom": -0.6}, {"order": "spins opposed in all of the Cu–Cu pairs at 6.28 Å, all at 7.12 Å and none at 7.15 Å", "energy_meV_per_magnetic_atom": -0.5}, {"order": "spins opposed in all of the Cu–Cu pairs at 6.28 Å, none at 7.12 Å and all at 7.15 Å", "energy_meV_per_magnetic_atom": -0.5}, {"order": "parallel spins", "energy_meV_per_magnetic_atom": 0}]}, "structure": {"cell": {"a": 6.283, "b": 7.119, "c": 7.154, "alpha": 114.49, "beta": 100.52, "gamma": 107.75}, "sites": [["Rb", "2i", 0.1809, 0.4211, 0.7792], ["Rb", "2i", 0.4345, 0.9564, 0.723], ["Cu", "1a", 0, 0, 0], ["Si", "2i", 0.2825, 0.4203, 0.2751], ["O", "1h", 0.5, 0.5, 0.5], ["O", "2i", 0.0251, 0.2605, 0.2676], ["O", "2i", 0.2952, 0.6419, 0.2626], ["O", "2i", 0.3136, 0.2299, 0.0641]], "relaxed_in": "r²SCAN+U (U = 3 eV on Cu)", "starting_structure": "a calculated one from the Materials Project"}, "ground_state": {"method": "r²SCAN+U", "program": "dft", "energy_above_hull_meV_per_atom": 0}, "notes_on_the_results": {"notes": ["By their coarse meshes of k-points, the list's energies can be several meV off.", "The lowest orders that were compared lie within 1 meV per magnetic atom of each other, so in this method the crystal would order only below about 10 K, if at all, unless other pairs of spins couple more strongly.", "Spins are parallel out to 6.28 Å, and opposed in all of the Cu–Cu pairs at 7.12 Å and in none at 7.15 Å. The spins form alternating (010) layers, 5.9 Å apart. With its spins parallel, the net moment is 1.00 μB per formula unit, which counts the spin outside the spheres too.", "This is the lowest state found from nine collinear starts. The list's distances and energies, per Cu, are from rougher runs with fewer k-points, on the structure relaxed from parallel spins. With the full k-points, and relaxed only where that promised a gain, this state lies 0.6 meV per Cu below parallel spins. Relaxing this order promised next to no gain, so its structure is the one to which the parallel start relaxed. The list leaves out further states, from −0.2 up.", "The electrons with a U may settle in several states, and this is the lowest that a search found in this cell."]}}